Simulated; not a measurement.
{"formula": "Sc4CoPdCu2", "space_group": "R-3m", "property": "electric field gradients and quadrupole couplings", "method": {"name": "r²SCAN", "program": "our DFT code", "known_error": "In our tests on 74 crystals, none a known magnet or with a U, 83 quadrupole couplings lay typically 10% from the measured ones, but small ones can be far off, and in four salts with nearly degenerate d orbitals Fe's Mössbauer splittings were mostly 1.6 to 3 times too large."}, "notes": ["The gradients are for atoms at rest. Vzz is the tensor's principal value of largest size. A coupling is the size of eQVzz/h, for the isotope's tabulated quadrupole moment Q (Stone, IAEA, INDC(NDS)-0833, 2021). A site's number counts its element's sites in the structure's order.", "The gradient at Pd is what is left of large parts that cancel. In our repeats of gradients over 0.3 × 10²¹ V/m² that passed our other checks, our DFT code's and VASP's sizes differed by over a quarter at 3 of 36 sites of Pd and 12 of 55 of Pt.", "The gradients are those of the magnetic state, whose order, uneven filling of the orbitals or slight distortion can give a site a gradient or an asymmetry that the structure's symmetry forbids. Where it makes a site's atoms differ, the largest is given. An NQR line leaves out the hyperfine field of that order, which would split it.", "The remaining notes are on the crystal's structure and ground state.", "r²SCAN puts the magnetic metals Cr, Fe and Co too low in energy beside many of their compounds, so one that has been made can seem unstable, most of all where that element is among its competing phases.", "r²SCAN can give a metal moments that are too large, or that the real one lacks, and can choose the wrong order."], "caution": "Some of these results are doubtful; see the notes after them.", "values": {"sites": {"Sc1": {"Vzz_1e21_V_per_m2": -0.19, "asymmetry": 0.0, "isotope": "45Sc", "quadrupole_coupling_size_MHz": 0.999, "highest_NQR_line_MHz": 0.214}, "Sc2": {"Vzz_1e21_V_per_m2": 0.36, "asymmetry": 0.0, "isotope": "45Sc", "quadrupole_coupling_size_MHz": 1.92, "highest_NQR_line_MHz": 0.412}, "Co": {"Vzz_1e21_V_per_m2": 1.15, "asymmetry": 0.0, "isotope": "59Co", "quadrupole_coupling_size_MHz": 11.6, "highest_NQR_line_MHz": 2.5}, "Pd": {"Vzz_1e21_V_per_m2": -1.0, "asymmetry": 0.0, "isotope": "105Pd", "quadrupole_coupling_size_MHz": 15.9, "highest_NQR_line_MHz": 4.77}, "Cu": {"Vzz_1e21_V_per_m2": 0.36, "asymmetry": 0.0, "Vzz_axis": "along c (towards a neighbouring Sc)", "isotope": "63Cu", "quadrupole_coupling_size_MHz": 1.89, "highest_NQR_line_MHz": 0.945}}}, "structure": {"cell": {"a": 4.57, "c": 22.407}, "sites": [["Sc", "6c", 0, 0, 0.122], ["Sc", "6c", 0, 0, 0.3724], ["Co", "3a", 0, 0, 0], ["Pd", "3b", 0, 0, 0.5], ["Cu", "6c", 0, 0, 0.2521]], "relaxed_in": "r²SCAN", "starting_structure": "a calculated one from the Alexandria database"}, "ground_state": {"method": "r²SCAN", "program": "our DFT code", "energy_above_hull_meV_per_atom": 27, "magnetic_order": "antiferromagnetic"}, "notes_on_the_results": {"notes": ["By Löwdin's projections, Cu's d orbitals hold 9.69 electrons, and dxy + dx²−y² − (dxz + dyz)/2 − dz² is 0.00, with z along the axis of Vzz. These counts move charge from anions to cations, so they compare only between sites with like neighbours, and to about 0.03 electron. A positive imbalance makes Vzz more positive, but uneven p orbitals, which aren't counted, often outweigh it.", "At Sc1, Sc2, Co and Pd, a coarser mesh of k-points may change the gradient by up to a quarter, or by 0.04 × 10²¹ V/m² where it is small."]}, "run_times": {"this_property": ["Our DFT code, r²SCAN single point with electric field gradients, 2 runs (16 atoms, spin-polarised): 27 s (432 k-points) and 59 s (784 k-points) on 16 vCPUs (AMD EPYC).", "Our DFT code, r²SCAN single point (16 atoms, 432 k-points, spin-polarised): 39 s on 16 vCPUs (AMD EPYC).", "Together these used 33 vCPU-minutes."]}}